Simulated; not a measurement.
{"formula": "Y2Co3NiGe4", "space_group": "P-4m2", "property": "magnetic ground state among collinear orders", "method": {"name": "r²SCAN", "program": "dft", "known_error": "On metals of V to Ni other than oxides and halides in our tests, it told rightly whether a magnet has a net moment or is an antiferromagnet in 82 of 96, made strong magnets' net moments 14% too large on average, and gave moments to 13 of 22 that have no magnetic order. Its competing phases and elements may have used any of our builds. Put on one zero, their energies agreed within 0.13 meV per atom in nine of ten, but about one magnetic run in fifty ended in another state."}, "notes": ["The moments are spins alone, and a site's is that within a sphere whose radius is about 0.4 of its atom's shortest bond.", "A label such as Co1 counts that element's sites, in the structure's order.", "r²SCAN puts the magnetic metals Cr, Fe and Co too low in energy beside many of their compounds, so one that has been made can seem unstable, most of all where that element is among its competing phases.", "Plain r²SCAN's moments in the antiferromagnetic metals that we tested were about right where the measured ones are large, but 1 to 2 μB too high where those are about 2 μB or less. Plain r²SCAN also gives moments, small or large, to many metals that have no magnetic order."], "caution": "Some of these results are doubtful; see the notes after them.", "values": {"magnetic_order": "antiferromagnetic", "kind_of_order_is_decided_in_this_method": true, "net_moment_μB_per_formula_unit": 0.0, "site_moments_μB": {"Co1": [1.21, -1.21], "Co2": [0.18, -0.18], "Ni": [0.23, -0.23]}, "list_of_orders": [{"order": "the ground state's order (spins opposed in none of the Co1–Co1 pairs at 4.07 Å and all at 9.47 Å)", "energy_meV_per_magnetic_atom": -21}, {"order": "spins opposed in all of the Co1–Co1 pairs at 4.07 Å and none at 9.47 Å", "energy_meV_per_magnetic_atom": -4.5}, {"order": "spins opposed in all of the Co1–Co1 pairs at 4.07 Å and all at 9.47 Å", "energy_meV_per_magnetic_atom": -3.3}, {"order": "parallel spins", "energy_meV_per_magnetic_atom": 0}]}, "structure": {"cell": {"a": 4.067, "c": 9.474}, "sites": [["Y", "2g", 0, 0.5, 0.2496], ["Co", "1a", 0, 0, 0], ["Co", "2g", 0, 0.5, 0.6245], ["Ni", "1b", 0.5, 0.5, 0], ["Ge", "1c", 0.5, 0.5, 0.5], ["Ge", "1d", 0, 0, 0.5], ["Ge", "2g", 0, 0.5, 0.8685]], "relaxed_in": "r²SCAN", "starting_structure": "a calculated one from the Alexandria database"}, "ground_state": {"method": "r²SCAN", "program": "dft", "energy_above_hull_meV_per_atom": 59}, "notes_on_the_results": {"notes": ["By their coarse meshes of k-points, the list's energies can be several meV off.", "Spins are parallel out to 9.09 Å, and opposed in all of the Co1–Co1 pairs at 9.47 Å and in all at 10.31 Å. That leaves out the Co atoms with smaller moments. The spins form alternating (001) layers, 9.5 Å apart.", "This is the lowest state found from seven collinear starts. The list's distances and energies, per magnetic atom, are from rougher runs with fewer k-points, on the structure relaxed from parallel spins. With the full k-points, and relaxed only where that promised a gain, this state lies 15.4 meV per magnetic atom below parallel spins. Relaxing this order promised next to no gain, so its structure is the one to which the parallel start relaxed. The list leaves out further states, from +74 up. The atoms that count as magnetic here are 1/3 of the Co."]}}